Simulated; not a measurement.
{"formula": "BaYS2F", "space_group": "P4/mmm", "property": "band gap", "method": {"name": "HSE06, without phonons or spin–orbit coupling, but for the values that name the coupling", "program": "dft", "known_error": "In our tests on 150 semiconductors to which it gave 1 to 4 eV, HSE06 missed the measured gap by 0.3 eV on average, and was up to about 1 eV too narrow in ionic ones."}, "values": {"band_gap_eV": 2.86, "gap_type": "indirect", "valence_top_at": "A", "conduction_bottom_at": "Γ", "least_direct_gap_eV": 3.22, "least_direct_gap_at": "Γ", "band_gap_with_spin_orbit_eV": 2.86}, "structure": {"cell": {"a": 5.328, "c": 4.324}, "sites": [["Ba", "1a", 0, 0, 0], ["Y", "1d", 0.5, 0.5, 0.5], ["S", "2e", 0, 0.5, 0.5], ["F", "1c", 0.5, 0.5, 0]], "relaxed_in": "r²SCAN+rVV10", "starting_structure": "a calculated one from the Alexandria database"}, "ground_state": {"method": "r²SCAN+rVV10", "program": "dft", "energy_above_hull_meV_per_atom": 48, "band_gap_eV": 2.3, "magnetic_order": "none"}, "notes_on_the_results": {"notes": ["Spin–orbit coupling doesn't change the gap in r²SCAN on this structure, and so is taken not to change HSE06's."]}, "run_times": {"this_property": ["HSE06 single point with band energies (5 atoms, 108 k-points, bands at 2 k-points): 14 s on 16 vCPUs (AMD EPYC).", "r²SCAN single point, 2 runs (5 atoms): 7 s (72 k-points) and 10 s (300 k-points) on 4 vCPUs (AMD EPYC).", "r²SCAN single point with band energies, 2 runs (5 atoms, 72 k-points): 7 s (bands at 6 k-points) and 8 s (bands at 59 k-points) on 4 vCPUs (AMD EPYC).", "r²SCAN+SOC single point with band energies (5 atoms, 72 k-points, with a search for the band edges over many further k-points): 5 s on 16 vCPUs (AMD EPYC).", "Together these used 7.2 vCPU-minutes.", "Of these, the runs added for a study of the band edges with spin–orbit coupling (methods run: r²SCAN, r²SCAN+SOC) used 3.5 vCPU-minutes.", "A calculation may also rest on runs that weren't added for it."]}}